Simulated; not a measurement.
{"formula": "Y2Sc4Sn3O2", "space_group": "I4/mmm", "property": "relaxed structure and formation energy", "method": {"name": "r²SCAN", "program": "dft", "known_error": "On alloys and other crystals with few anions or none in our tests, it missed measured formation enthalpies by 0.05 eV per atom and volumes by 1.5% on average. Its competing phases and elements may have used any of our builds. Put on one zero, their energies agreed within 0.13 meV per atom in nine of ten, but about one magnetic run in fifty ended in another state."}, "notes": ["A learned potential took the relaxation's first steps, and DFT finished it. No distortion of lower symmetry was looked for, except any that an order of spins or orbitals brings, so the crystal may be unstable against one.", "The values with spin–orbit coupling rest on a further run, with no atom moved and the spins started along c. All the others leave it out.", "The hull is built from a list of measured and predicted phases of these elements, in the same method. Most of those were relaxed by a learned potential and then loosely by DFT, which in a few left the potential's cell as it was.", "In our tests the cohesive energies of 22 transition metals missed by 0.4 eV per atom on average, and a compound carries its elements' errors in proportion.", "The states at the Fermi level are averaged over about 0.1 eV.", "A label such as Sn1 counts that element's sites, in the structure's order.", "Our list of phases has no other structure of this formula, so none was compared."], "caution": "Some of these results are doubtful; see the notes after them.", "structure": {"cell": {"a": 4.381, "c": 24.217}, "sites": [["Y", "4e", 0, 0, 0.3074], ["Sc", "8g", 0, 0.5, 0.0818], ["Sn", "2a", 0, 0, 0], ["Sn", "4e", 0, 0, 0.1743], ["O", "4e", 0, 0, 0.4072]], "relaxed_in": "r²SCAN", "before_relaxation": {"source": "a calculated one from the Alexandria database", "space_group": "I4/mmm", "cell": {"a": 4.395, "c": 24.342}, "sites": [["Y", "4e", 0, 0, 0.3069], ["Sc", "8g", 0, 0.5, 0.0822], ["Sn", "2a", 0, 0, 0], ["Sn", "4e", 0, 0, 0.1743], ["O", "4e", 0, 0, 0.4075]]}}, "values": {"formation_energy_eV_per_atom": -1.71, "energy_above_hull_meV_per_atom": 33, "cohesive_energy_eV_per_atom": 5.33, "band_gap_eV": 0.0, "states_at_fermi_level_per_eV_per_atom": 0.53, "unenhanced_sommerfeld_coefficient_mJ_per_K2_per_mol_of_atoms": 1.24, "density_g_per_cm3": 5.33, "volume_Å3_per_atom": 21.12, "magnetic_order": "ferromagnetic", "kind_of_order_is_decided_in_this_method": false, "net_moment_μB_per_formula_unit": 0.59, "formation_energy_with_spin_orbit_eV_per_atom": -1.711, "band_gap_with_spin_orbit_eV": 0.0, "states_at_fermi_level_with_spin_orbit_per_eV_per_atom": 0.53, "dimensions_of_bonding": 3, "is_polar": false, "nearest_neighbours_Å": {"Sc–O": 2.21, "Y–O": 2.42, "Sc–Sn": 2.95, "Y–Sn": 3.13}, "neighbours": {"Y": "1 O at 2.42 Å, 5 Sn (4 at 3.13 and 1 at 3.22 Å) and 4 Sc at 3.46 Å", "Sc": "2 O at 2.21 Å (166° apart), 4 Sn (2 at 2.95 and 2 at 3.13 Å), 4 Sc at 3.10 Å and 2 Y at 3.46 Å", "Sn1": "8 Sc at 2.95 Å [distorted cube]", "Sn2": "5 Y (4 at 3.13 and 1 at 3.22 Å) and 4 Sc at 3.13 Å", "O": "4 Sc at 2.21 Å and 1 Y at 2.42 Å [OSc₄Y square pyramid]"}, "lowest_mixture_of_other_formulas": [{"formula": "Y3Sc2Sn3", "space_group": "P6_3/mcm", "share_of_atoms": 0.388, "formation_energy_eV_per_atom": -0.837, "structure_is_by_analogy": true}, {"formula": "Sc2O3", "space_group": "Ia-3", "share_of_atoms": 0.303, "formation_energy_eV_per_atom": -3.857, "structure_is_from": "the Materials Project"}, {"formula": "Y2Sc3Sn4", "space_group": "P2_1/c", "share_of_atoms": 0.164, "formation_energy_eV_per_atom": -0.85, "structure_is_from": "Alexandria"}, {"formula": "Sc5Sn3", "space_group": "P6_3/mcm", "share_of_atoms": 0.145, "formation_energy_eV_per_atom": -0.753, "structure_is_from": "the Materials Project"}], "energy_above_that_mixture_meV_per_atom": 33}, "notes_on_the_results": {"notes": ["Its moments are too faint for the states to be ranked, so the kind of order isn't decided.", "The formation energy is relative to hcp Y (ferromagnetic in r²SCAN, unlike the real metal; the moments lower that metal by about 40 meV per Y atom), hcp Sc (ferromagnetic in r²SCAN, unlike the real metal; the moments lower that metal by about 40 meV per Sc atom), grey Sn and O₂ molecules.", "DFT often gives a metal weak moments that the real one lacks, so this one's may not be real."]}, "run_times": {"relaxation_and_ground_state": ["The learned potential PET-MAD, first guess at the structure, which DFT may not use (11 atoms): 16 s on 4 vCPUs (AMD EPYC).", "r²SCAN single point, 8 runs (11 atoms): from 10 s (128 k-points, light settings) to 61 s (128 k-points, spin-polarised, light settings) on 4 vCPUs (Intel Xeon), summing to 3.8 min.", "r²SCAN single point, 3 runs (spin-polarised): from 10 s (11 atoms, 400 k-points) to 21 s (22 atoms, 64 k-points, light settings) on 16 vCPUs, summing to 47 s.", "r²SCAN relaxation (11 atoms, 243 k-points, spin-polarised, 6 steps): 13 s on 16 vCPUs (AMD EPYC).", "r²SCAN single point with band energies (11 atoms, 400 k-points, bands at 127 k-points, spin-polarised): 17 s on 16 vCPUs (AMD EPYC).", "r²SCAN single point with density of states (11 atoms, 147 k-points, 1,176-point k-mesh for the density of states, spin-polarised): 14 s on 16 vCPUs (AMD EPYC).", "r²SCAN+SOC single point with density of states (11 atoms, 147 k-points, 1,176-point k-mesh for the density of states): 30 s on 16 vCPUs (AMD EPYC).", "Together these used 49 vCPU-minutes."]}}